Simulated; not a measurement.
{"formula": "SrAsO3", "space_group": "P1", "property": "Pockels effect", "method": {"name": "r²SCAN perturbation theory for χ⁽²⁾, the Raman tensors, the Born charges and the vibrations at Γ, in a clamped cell at 0 K and at low optical frequency", "program": "The DFT code, with our own scripts for combining those by Veithen, Gonze and Ghosez's formula", "known_error": "In our tests on ten bulk crystals with gaps over 1.5 eV in r²SCAN, a main entry was typically 16% from the measured one and 0.6 to 1.3 times it, but three or four times off against films of AlN and GaN, and other entries were rougher."}, "notes": ["r is in Voigt's notation, with x along a, y along b and z normal to both. Symmetry gives the entries that aren't listed, and all change sign in the inverted crystal.", "Each largest value is over all polarisations of the light and directions of the field. The field's sense, which isn't given, is the one that makes r positive, and its parts' signs follow that.", "A field E changes the refractive index n by −n³rE/2.", "The electrons' and the ions' parts are given for the six largest entries only.", "The remaining notes are on the crystal's structure and ground state.", "The gap in r²SCAN is typically 20 to 30% too narrow, by our tests."], "caution": "The crystal's structure or ground state is in some doubt; see the notes after the results.", "values": {"largest_r_pm_per_V": 3.14, "largest_n3r_pm_per_V": 16.3, "largest_n3r_over_the_permittivity_along_the_field_pm_per_V": 1.93, "of_the_largest_r": {"light_polarised": "at θ = 47° from z and φ = −110° from x", "field": "at θ = 73° from z and φ = −165° from x", "electrons_part_pm_per_V": 1.18, "ions_part_pm_per_V": 1.96, "clamped_permittivity_along_the_field": 9.02, "vibrations_that_give_most": [{"frequency_cm-1": 67, "part_pm_per_V": 0.77, "kinetic_energy": "72% on Sr and 21% on O"}, {"frequency_cm-1": 143, "part_pm_per_V": -0.56, "kinetic_energy": "62% on O, 24% on Sr and 14% on As"}, {"frequency_cm-1": 357, "part_pm_per_V": 0.5, "kinetic_energy": "75% on O and 24% on As"}]}, "of_the_largest_n3r": {"light_polarised": "at θ = 47° from z and φ = 125° from x", "field": "at θ = 64° from z and φ = 129° from x", "refractive_index": 1.75, "r_pm_per_V": 3.05, "electrons_part_pm_per_V": 0.77, "ions_part_pm_per_V": 2.28, "vibrations_that_give_most": [{"frequency_cm-1": 694, "part_pm_per_V": -0.83, "kinetic_energy": "82% on O and 18% on As"}, {"frequency_cm-1": 82, "part_pm_per_V": 0.71, "kinetic_energy": "38% on As, 33% on O and 29% on Sr"}]}, "of_the_largest_n3r_over_the_permittivity": {"light_polarised": "at θ = 43° from z and φ = −119° from x", "field": "at θ = 74° from z and φ = −140° from x", "refractive_index": 1.726, "r_pm_per_V": 2.91, "electrons_part_pm_per_V": 1.3, "ions_part_pm_per_V": 1.61, "clamped_permittivity_along_the_field": 7.74, "vibrations_that_give_most": [{"frequency_cm-1": 143, "part_pm_per_V": -0.62, "kinetic_energy": "62% on O, 24% on Sr and 14% on As"}, {"frequency_cm-1": 67, "part_pm_per_V": 0.61, "kinetic_energy": "72% on Sr and 21% on O"}]}, "r_pm_per_V": {"r41": -2.7, "r52": -1.62, "r63": -1.51, "r32": 0.91, "r62": -0.77, "r11": 0.7, "r43": 0.54, "r33": 0.53, "r22": 0.51, "r23": -0.34, "r51": -0.26, "r31": 0.26, "r21": 0.25, "r12": 0.23, "r13": -0.21, "r42": 0.21, "r53": -0.11, "r61": -0.01}, "electrons_parts_pm_per_V": {"r41": -0.72, "r52": -0.72, "r63": -0.75, "r32": 0.22, "r62": -0.37, "r11": -0.08}, "ions_parts_pm_per_V": {"r41": -1.98, "r52": -0.9, "r63": -0.75, "r32": 0.68, "r62": -0.4, "r11": 0.79}, "refractive_indices_for_light_polarised": {"at θ = 89° from z and φ = −144° from x": 1.699, "at θ = 64° from z and φ = −53° from x": 1.739, "at θ = 26° from z and φ = 125° from x": 1.751}}, "structure": {"cell": {"a": 4.743, "b": 5.634, "c": 6.887, "alpha": 106.59, "beta": 106.83, "gamma": 90.72}, "sites": [["Sr", "1a", 0, 0, 0], ["Sr", "1a", -0.1664, 0.3217, 0.5429], ["As", "1a", 0.3063, 0.8351, 0.5281], ["As", "1a", 0.469, 0.4865, 0.0975], ["O", "1a", 0.0909, 0.9819, 0.369], ["O", "1a", 0.142, 0.7362, 0.6798], ["O", "1a", 0.107, 0.4039, 0.9397], ["O", "1a", 0.3961, 0.5596, 0.3771], ["O", "1a", 0.6155, 0.0241, 0.6734], ["O", "1a", 0.5835, 0.2078, 0.1355]], "relaxed_in": "r²SCAN", "starting_structure": "a calculated one from the Open Quantum Materials Database"}, "ground_state": {"method": "r²SCAN", "program": "dft", "energy_above_hull_meV_per_atom": 68, "magnetic_order": "none"}, "notes_on_the_results": {"notes": ["The electrons' response keeps r²SCAN's own gap, which is about 4.0 eV on its k-mesh, though a mesh can miss the band edges. The cell is clamped, as above its acoustic resonances, so the part that a piezoelectric strain adds is left out.", "The remaining notes are on the crystal's structure and ground state.", "The crystal's relaxation moved far from the starting structure."]}, "run_times": {"this_property": ["r²SCAN DFPT Raman tensors and χ⁽²⁾ with their ground state (10 atoms, 36 k-points, 60-point k-mesh for the density and further k-points of its own for the field's response): 98 s on 16 vCPUs (Intel Xeon).", "r²SCAN DFPT Γ-point phonons, permittivity and Born charges with their ground state (10 atoms, 60 k-points, further k-points of its own for the field's response): 42 s on 16 vCPUs (Intel Xeon).", "Together these used 37 vCPU-minutes."]}}